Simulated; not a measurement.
{"formula": "Ga2SbAs", "space_group": "P-4m2", "property": "band gap's change with temperature", "method": {"name": "the non-adiabatic theory of Allen, Heine and Cardona, with r²SCAN's electrons and harmonic phonons from displaced atoms in a supercell, and a learned potential's thermal expansion", "program": "VASP 6.6.1, with our DFT code for the Born charges, the electronic permittivity and the expansion's effect on the gap; UPET 0.3.1 for the learned potentials; phonopy 4.13.0 to test the phonons; and our own scripts for the force constants, the longest polar waves, Fröhlich's estimate and the expansion", "known_error": "In our tests on tetrahedral group IV, III–V and II–VI semiconductors, 12 slopes near 300 K were typically 12% off measurement, mostly too gentle, and 15 zero-point shifts 40% off (most against the values in Miglio et al., arXiv:2011.12765), mostly too large in size, but other crystals may err far more: in LiH the method missed nearly all of the gap's measured fall from 0 to 300 K."}, "notes": ["Each shift, and each change of the cell, is from the static crystal, whose atoms are at rest. A band edge's shift is positive upward in energy. The edges' wave vectors are the ground state's, and a real or warm crystal may order its valleys otherwise. Excitons, spin–orbit coupling and the phonons' anharmonicity are left out.", "The thermal expansion is by the quasi-harmonic approximation to first order, in the learned potential PET-OMAD, on a structure that the potential relaxed and DFT didn't. Its strains are put on the cell that is given, and DFT gives their effect on the gap.", "Such potentials' expansions are typically 10 to 20% off measurement, and sometimes far more, and they often err on which axis expands more.", "The phonons were calculated in one supercell, of 64 atoms and with one wave vector for its electrons, and interpolated to a mesh of 28×28×20, with a correction for longer polar waves.", "With Sb, spin–orbit coupling can change an edge and its shift.", "The vibrations are calculated without rVV10, in the cell that was relaxed with it.", "Fröhlich's binding, αħω, is what the field of the polar phonons alone would give a carrier at its band edge, and is only for comparison. Its mass is the square of the mean of √m over directions and over the edge's bands, a polar phonon's energy from the edge.", "The gap at 300 K is the ground state's gap without spin–orbit coupling plus the shift, so it has that gap's error.", "The remaining notes are on the crystal's structure and ground state.", "The ground state's two gaps alone don't show whether spin–orbit coupling has inverted the bands.", "With spin–orbit coupling a gap in r²SCAN+rVV10 is usually too narrow, unless the bands are inverted, so it needn't be nearer the real one than the gap without."], "caution": "Some of these results are doubtful; see the notes after them.", "structure": {"cell": {"a": 4.157, "c": 5.88}, "sites": [["Ga", "2g", 0, 0.5, 0.2672], ["Sb", "1a", 0, 0, 0], ["As", "1c", 0.5, 0.5, 0.5]], "relaxed_in": "r²SCAN+rVV10", "starting_structure": "an ordered model of a disordered alloy, made by putting other elements into a structure from the Materials Project or the Crystallography Open Database and relaxing it with the learned potential PET-OMat"}, "values": {"slope_at_300_K_meV_per_K": -0.3, "zero_point_shift_meV": -42, "shift_at_300_K_meV": -105, "change_from_0_to_300_K_meV": -63, "band_gap_at_300_K_in_r²SCAN+rVV10_eV": 0.2, "by_vibrations_at_a_fixed_lattice": {"slope_at_300_K_meV_per_K": -0.18, "zero_point_shift_meV": -22, "shift_at_300_K_meV": -63}, "by_thermal_expansion": {"slope_at_300_K_meV_per_K": -0.12, "zero_point_shift_meV": -20, "shift_at_300_K_meV": -42}, "valence_edge_at_a_fixed_lattice": {"at": "Γ", "slope_at_300_K_meV_per_K": 0.11, "zero_point_shift_meV": 14, "shift_at_300_K_meV": 39}, "conduction_edge_at_a_fixed_lattice": {"at": "Γ", "slope_at_300_K_meV_per_K": -0.07, "zero_point_shift_meV": -8, "shift_at_300_K_meV": -24}, "frohlich_coupling": {"hole": 0.071, "electron": 0.026}, "frohlich_binding_meV": {"hole": 2, "electron": 1}, "frohlich_mass_m_e": {"hole": 0.23, "electron": 0.03}, "mean_electronic_permittivity": 14.2, "mean_static_permittivity": 15.9, "mean_polar_phonon_meV": 32, "mean_phonon_meV": 20, "rms_displacement_along_one_axis_pm": {"Ga": {"0 K": 4.4, "300 K": 9.9}, "As": {"0 K": 4.1, "300 K": 9.0}, "Sb": {"0 K": 3.7, "300 K": 9.1}}, "volume_change_in_a_learned_potential_percent": {"0 K": 0.41, "300 K": 0.88}, "axes_change_at_300_K_in_a_learned_potential_percent": {"a": 0.28, "c": 0.31}}, "measured": ["Measured on GaAs0.5Sb0.5 (alloy, F-43m): band gap 0.81 eV."], "ground_state": {"method": "r²SCAN+rVV10", "program": "our DFT code", "energy_above_hull_meV_per_atom": 35, "band_gap_eV": 0.3, "band_gap_with_spin_orbit_eV": 0.12, "magnetic_order": "none"}, "notes_on_the_results": {"notes": ["A second learned potential, PET-MAD, gives its own expansion, likewise of a structure that it relaxed, which moves the gap by −19 meV at 0 K and −40 meV at 300 K, with a slope of −0.117 meV/K.", "Halving that mesh moves the shifts at 0 and 300 K by 2 and 1 meV, and the slope by 0.00 meV/K.", "The gap is narrower than any on which the supercell's one wave vector has been tested, so that may screen the vibrations wrongly.", "In VASP's runs for the vibrations, the gap between the wave vectors of the ground state's edges is 0.30 eV before any shift.", "The remaining notes are on the crystal's structure and ground state.", "In r²SCAN+rVV10, a gap as narrow as this crystal's is often half the real one, or less."]}, "run_times": {"this_property": ["Our DFT code, r²SCAN single point (4 atoms, 392 k-points): 7 s on 4 vCPUs (AMD EPYC).", "Our DFT code, r²SCAN DFPT permittivity and Born charges with their ground state (4 atoms, 392 k-points, 4,400-point k-mesh for the density and further k-points of its own for the field's response): 1.7 min on 4 vCPUs (AMD EPYC).", "The learned potential PET-OMAD, relaxation, and quasi-harmonic phonons in supercells (4-atom unit cell): 55 s on 4 vCPUs (Intel Xeon).", "Our DFT code, r²SCAN+rVV10 single point, 7 runs (4 atoms, 392 k-points): 6 to 8 s each on 4 vCPUs (AMD EPYC), summing to 52 s.", "Our DFT code, r²SCAN+rVV10 single point with band energies, 10 runs (4 atoms, 216 k-points): from 7 s to 8 s (both of those: bands at 14 k-points) on 4 vCPUs (AMD EPYC), summing to 79 s.", "The learned potential PET-MAD, relaxation, and quasi-harmonic phonons in supercells (4-atom unit cell): 82 s on 4 vCPUs (Intel Xeon)."]}}